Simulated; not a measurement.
{"material": "amorphous Si₇₄N₂₀C₆ at 2.203 g/cm³", "family": "covalent amorphous films", "design": {"base": "Si", "second": "C", "second_percent": 6, "third": "N", "third_percent": 20, "fourth": null, "fourth_percent": 0, "packing": 87}, "nominal_atomic_percent": {"C": 6.0, "N": 20.0, "Si": 74.0}, "method": "One cell of this glass, which learned potentials quenched from the melt and DFT then relaxed. One cell's values scatter about the glass's. Springs hindered gas molecules from forming while it was hot, and where there is Si they also hinder any O from bonding to C or H. The density is an input. So fast a quench leaves far more dangling bonds than a real film has, and the composition may really crystallise or unmix. VASP then calculated the cells in r²SCAN+rVV10 at one k-point, without spin. A cell counts as relaxed if no force is over 0.15 eV/Å. A learned potential proposes how the ions follow a strain or a field, and directions in which it slides are pinned. That can leave one cell's modulus a fifth too high. The moduli are Voigt's averages, an upper bound. Neighbours are counted within 0.4 Å of the sum of their covalent radii but not across four-membered rings, and their means are over the atoms other than hydrogen. The mean bond length averages each kind of bond's median, and leaves out bonds to hydrogen. The formation energy is from the elements' crystals and molecules, whose runs had their own cutoff and k-meshes, with no correction. The electrons' responses are plain r²SCAN's. The spectrum is of independent electrons on a finer mesh, with the empty bands raised by HSE06's shift. The index is at 633 nm, from ε∞ in a finite field, with that spectrum's dispersion. A defect's absorption can pull a cell's index below √ε∞.", "check_against_measurements": {"summary": "Against measurements on deposited films, at their measured densities, this method's mean error, and its root-mean-square error in a change, were: Young's modulus 15% high and 31% (9 cases, and 4 with no value); index 31% high and 76% (10 cases, and 7 with no value); dielectric constant κ 4% low and 23% (13 cases, and 1 with no value). Over amorphous materials of all sorts, they were 1% high and 2% for 50 bond lengths, and 1% high and 13% for 53 coordination numbers. The index did no better than predicting no change. No formation energy or thermal conductivity was compared.", "properties": {"Young's modulus": {"bar": "missed, with an error in a change of 31%, against a bar of 22% and 143% for predicting no change", "least_change_taken_as_resolved": "37%"}, "dielectric constant κ": {"bar": "missed, with an error in a change of 23%, against a bar of 15% and 40% for predicting no change", "least_change_taken_as_resolved": "27%"}, "mean bond length": {"bar": "missed, with an error in a change of 2.7% among films, against a bar of 2% and 22% for predicting no change", "least_change_taken_as_resolved": "4%"}, "mean coordination number": {"bar": "missed, with an error in a change of 13% (15% among films), against a bar of 10% and 69% for predicting no change", "least_change_taken_as_resolved": "17%"}}, "failed": {"refractive index": "an error in a change of 76%, against a bar of 3.5% and 18% for predicting no change"}}, "atoms_in_the_cell": {"C": 6, "N": 20, "Si": 74}, "density_g_per_cm3": 2.203, "youngs_modulus_gpa": 119.899, "mean_coordination": 3.64, "mean_bond_length_angstrom": 2.143, "formation_energy_ev_per_atom": -0.028, "pressure_gpa": -5.69, "bulk_modulus_gpa": 66.092, "shear_modulus_gpa": 50.056, "failures": [], "structure_from_the_learned_potential": {"cubic_cell_side_angstrom": 12.236, "positions_angstrom": {"C": [[7.324, 4.717, 9.371], [6.396, 4.01, 9.931], [7.603, 8.517, 7.402], [7.964, 5.666, 8.693], [5.142, 9.573, 5.596], [4.65, 4.486, 7.544]], "N": [[5.932, 6.745, 6.428], [6.006, 4.351, 4.846], [9.672, 12.114, 10.048], [4.473, 1.834, 10.584], [10.357, 7.42, 8.461], [7.039, 8.041, 2.456], [0.823, 6.19, 8.779], [6.425, 11.939, 4.547], [9.444, 10.144, 8.137], [5.508, 6.791, 9.223], [6.817, 11.517, 7.328], [7.293, 10.592, 9.847], [6.236, 2.104, 6.871], [3.495, 8.082, 3.497], [1.03, 7.652, 4.981], [5.355, 1.6, 2.526], [10.631, 8.61, 5.987], [7.063, 1.172, 9.568], [6.526, 2.154, 0.051], [3.374, 5.759, 5.233]], "Si": [[3.26, 3.69, 0.72], [3.306, 11.918, 7.338], [10.448, 1.364, 9.476], [4.434, 9.565, 3.771], [1.079, 4.57, 1.69], [10.629, 10.965, 9.072], [3.423, 1.628, 9.178], [2.801, 7.391, 4.992], [12.094, 7.316, 11.712], [2.047, 10.35, 10.706], [4.55, 2.686, 7.266], [5.659, 2.986, 1.464], [10.591, 5.591, 4.532], [10.097, 2.744, 2.025], [6.674, 6.518, 1.651], [3.456, 5.184, 11.127], [3.106, 10.023, 0.663], [4.976, 5.355, 5.982], [5.691, 10.13, 10.382], [7.696, 10.241, 8.181], [0.831, 4.811, 7.598], [11.357, 12.182, 4.571], [6.753, 6.917, 7.978], [5.459, 10.858, 0.416], [6.633, 1.238, 3.705], [0.34, 4.297, 3.98], [4.672, 6.77, 0.283], [11.553, 3.642, 0.244], [7.188, 0.971, 7.806], [3.418, 1.545, 11.992], [9.506, 1.434, 7.378], [10.267, 7.951, 4.376], [11.183, 2.317, 4.091], [2.873, 2.284, 5.571], [7.625, 10.789, 3.776], [6.271, 9.623, 2.264], [6.902, 2.905, 5.409], [0.24, 8.382, 3.519], [3.719, 10.121, 8.927], [6.139, 2.3, 10.576], [3.62, 8.987, 6.617], [12.128, 7.65, 8.467], [4.935, 5.079, 9.215], [9.744, 11.312, 3.057], [8.583, 0.901, 2.236], [5.628, 11.368, 6.027], [6.634, 4.601, 3.128], [2.123, 4.53, 5.585], [8.801, 5.886, 0.854], [10.725, 4.718, 6.832], [1.343, 1.331, 7.141], [2.947, 11.186, 2.749], [4.331, 0.47, 1.679], [7.947, 12.129, 10.405], [10.419, 5.528, 11.353], [11.495, 0.068, 7.094], [6.533, 8.27, 5.835], [7.238, 0.546, 0.342], [9.47, 3.015, 5.724], [0.966, 10.779, 3.983], [0.943, 7.023, 1.591], [9.046, 4.697, 2.85], [12.205, 9.269, 10.202], [9.565, 8.573, 7.41], [0.184, 8.516, 6.319], [0.048, 2.156, 10.668], [1.423, 2.943, 8.909], [9.793, 5.795, 8.816], [5.305, 7.844, 10.565], [1.782, 0.495, 10.701], [3.132, 7.898, 1.735], [1.75, 10.365, 6.179], [1.376, 6.097, 10.437], [7.914, 8.394, 3.975]]}}, "structure_relaxed_by_dft": {"cubic_cell_side_angstrom": 12.236, "positions_angstrom": {"C": [[7.311, 4.718, 9.384], [6.416, 4.015, 10.0], [7.603, 8.507, 7.373], [7.941, 5.66, 8.684], [5.123, 9.594, 5.567], [4.663, 4.481, 7.556]], "N": [[5.886, 6.767, 6.422], [6.017, 4.355, 4.854], [9.657, 12.117, 10.012], [4.465, 1.845, 10.605], [10.346, 7.425, 8.448], [7.104, 8.065, 2.413], [0.807, 6.186, 8.78], [6.481, 11.955, 4.549], [9.44, 10.133, 8.133], [5.517, 6.802, 9.238], [6.811, 11.511, 7.331], [7.296, 10.568, 9.847], [6.251, 2.112, 6.888], [3.51, 8.06, 3.479], [1.035, 7.658, 4.977], [5.365, 1.587, 2.53], [10.668, 8.636, 5.988], [7.053, 1.153, 9.584], [6.543, 2.154, 0.066], [3.366, 5.736, 5.218]], "Si": [[3.271, 3.687, 0.738], [3.255, 11.961, 7.274], [10.4, 1.393, 9.477], [4.436, 9.571, 3.728], [1.082, 4.58, 1.705], [10.623, 10.929, 9.091], [3.392, 1.647, 9.212], [2.811, 7.377, 4.972], [12.104, 7.303, 11.708], [2.042, 10.331, 10.708], [4.54, 2.677, 7.272], [5.676, 2.986, 1.49], [10.623, 5.632, 4.521], [10.082, 2.752, 2.029], [6.707, 6.531, 1.663], [3.465, 5.157, 11.13], [3.079, 10.022, 0.688], [4.965, 5.349, 5.98], [5.681, 10.128, 10.352], [7.693, 10.224, 8.167], [0.814, 4.807, 7.591], [11.319, 12.188, 4.581], [6.747, 6.907, 7.948], [5.401, 10.809, 0.397], [6.662, 1.263, 3.714], [0.342, 4.298, 3.982], [4.669, 6.753, 0.297], [11.554, 3.627, 0.252], [7.189, 0.963, 7.817], [3.415, 1.553, 12.021], [9.494, 1.459, 7.378], [10.289, 7.969, 4.381], [11.175, 2.326, 4.114], [2.907, 2.256, 5.504], [7.638, 10.787, 3.757], [6.298, 9.64, 2.244], [6.917, 2.91, 5.424], [0.245, 8.393, 3.507], [3.701, 10.177, 8.888], [6.133, 2.298, 10.583], [3.582, 9.003, 6.564], [12.117, 7.657, 8.468], [4.921, 5.088, 9.226], [9.762, 11.301, 3.005], [8.587, 0.929, 2.278], [5.64, 11.372, 6.005], [6.651, 4.605, 3.146], [2.122, 4.504, 5.58], [8.69, 5.579, 0.778], [10.708, 4.747, 6.834], [1.398, 1.372, 7.169], [2.929, 11.205, 2.785], [4.33, 0.472, 1.69], [7.936, 12.104, 10.418], [10.409, 5.503, 11.365], [11.557, 0.069, 7.154], [6.518, 8.27, 5.795], [7.26, 0.57, 0.373], [9.473, 3.033, 5.736], [0.948, 10.794, 3.996], [0.935, 7.028, 1.596], [9.075, 4.681, 2.899], [12.191, 9.26, 10.214], [9.561, 8.573, 7.38], [0.213, 8.518, 6.329], [0.058, 2.12, 10.673], [1.415, 2.976, 8.933], [9.774, 5.812, 8.813], [5.321, 7.834, 10.581], [1.805, 0.491, 10.725], [3.128, 7.875, 1.724], [1.72, 10.404, 6.184], [1.439, 6.168, 10.412], [7.934, 8.408, 3.968]]}}, "run_times": ["melt and quenches on learned NEPs in LAMMPS, and an anneal on PET-MAD-S 1.6, 6 runs (100 atoms): 2,458 to 5,082 s each on 4 vCPUs (AMD EPYC, Intel Xeon).", "r²SCAN+rVV10 relaxation in VASP, 6 runs (100 atoms): 558 to 1,725 s each on 16 vCPUs (AMD EPYC).", "r²SCAN response to a field in VASP, 3 runs (100 atoms): 2,078 to 3,161 s each on 16 vCPUs (AMD EPYC, Intel Xeon).", "r²SCAN+rVV10 force constants in VASP, 3 runs (100 atoms): 512 to 1,082 s each on 16 vCPUs (AMD EPYC, Intel Xeon).", "r²SCAN+rVV10 elastic constants in VASP, 6 runs (100 atoms): 999 to 1,986 s each on 16 vCPUs (AMD EPYC, Intel Xeon).", "HSE06 levels in VASP, 4 runs (100 atoms): 121 to 186 s each on 16 vCPUs (AMD EPYC, Intel Xeon).", "r²SCAN optical spectrum in VASP, 4 runs (100 atoms): 441 to 800 s each on 16 vCPUs (AMD EPYC, Intel Xeon).", "r²SCAN response to a field in VASP, with no result: 96 s on 16 vCPUs (Intel Xeon).", "r²SCAN response to a field in VASP (again, by damped steps, as the Born charges had missed their sum rule) (100 atoms): 6,663 s on 16 vCPUs (AMD EPYC)."]}